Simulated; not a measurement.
{"formula": "Sc3Zr2N4", "space_group": "C2/m", "property": "optical response and colour of a metal", "method": {"name": "r²SCAN", "program": "dft", "known_error": "In our tests on 21 metals, its reflectance near 633 nm missed the measured one by 4 percentage points in the median, but by 19 to 28 in copper, TiN and AuAl₂, and in an earlier test by 38 in VN."}, "notes": ["The spectrum is that of independent particles, without local fields or spin–orbit coupling. The free electrons' damping isn't calculated, but taken as 0.1 eV. The transitions between bands are smeared by 0.1 eV, and their lifetimes, which would smooth peaks and dips, are left out.", "A reflectance is a flat surface's at normal incidence, and the colour is that of its mirror reflection in daylight. They and ε are means over polarisations. The film is free-standing and has that mean ε, and the sunlight is AM1.5G. The sphere is far smaller than the wavelength, and a value for a range is a mean over photon energy. The dip is the lowest clear local minimum from 390 to 750 nm, and its place is only rough.", "The lowest plasmon is taken as the first energy at which ε₁ rises through zero with an ε₂ under 2, or under 5 if that zero is sharp. The strongest peak of energy loss can lie far higher. Over 8 eV ε₁ often grazes zero, so the plasmon can be many eV wide, and another zero could have counted. Its energy hasn't been tested against measurement."], "structure": {"cell": {"a": 10.682, "b": 3.228, "c": 7.879, "beta": 120.06}, "sites": [["Sc", "2a", 0, 0, 0], ["Sc", "4i", 0.2063, 0, 0.81], ["Zr", "4i", 0.3942, 0, 0.6097], ["N", "4i", 0.2, 0, 0.2962], ["N", "4i", 0.401, 0, 0.1025]], "relaxed_in": "r²SCAN", "starting_structure": "a calculated one from the Alexandria database"}, "values": {"unscreened_plasma_energy_of_free_electrons_eV": 2.94, "least_unscreened_plasma_energy_over_polarisations_eV": 2.83, "polarisation_of_plasmon_and_onset": "none, as they are those of the mean ε", "lowest_plasmon_eV": 13.41, "interband_onset_eV": null, "reflectance_percent": {"450 nm": 36, "550 nm": 47, "633 nm": 48, "650 nm": 49}, "permittivity_at_633_nm": {"ε1": -0.08, "ε2": 12}, "dip_in_reflectance": {"wavelength_nm": 400, "reflectance_percent": 23}, "interband_ε2": {"0.5 eV": 42, "0.75 eV": 31, "1 eV": 25, "1.25 eV": 19, "1.5 eV": 15, "2 eV": 12, "3 eV": 4.7, "5 eV": 5.5}, "plasmonic_quality_−ε1/ε2_at_633_nm": 0.01, "colour_CIELAB": {"L*": 74, "a*": -6, "b*": 13, "C*": 14}, "sunlight_absorbed_by_an_opaque_piece_percent": 51, "daylight_through_a_10_nm_film_percent": 37, "width_of_hyperbolic_range_eV": 0.0, "absorption_of_a_small_sphere_in_water_um2_per_um3": {"400 to 700 nm": 26, "700 to 1350 nm": 7.6}, "mean_interband_ε2_from_800_to_2500_nm": 25}, "ground_state": {"method": "r²SCAN", "program": "dft", "energy_above_hull_meV_per_atom": 65, "magnetic_order": "none"}, "notes_on_the_results": {"notes": ["The free electrons' plasma energy is 2.94 eV (3.0 along b, 2.9 nearly perpendicular to the bc plane and 2.8 at 6° from c). The mean ε₁ first rises through zero at 1.48 eV, but with an ε₂ of 15 that is too damped to count as a plasmon. The lowest zero that is sharp, or has little loss, is the plasmon at 13.41 eV.", "The mean ε₂ of the transitions between bands is already over 1 at 0.3 eV, the lowest energy that is looked at, so no onset is given. A clear window, in which it stays under 1 just above the plasmon, is looked for only where the plasmon lies under 5 eV.", "At 633 nm, by axis, ε is −4.9 + 10i perpendicular to the ab plane, 0.46 + 14i along b and 4.2 + 13i along a. Depending on the polarisation, the reflectance runs from 43 to 55%, a contrast of 12 points.", "Between 0.5 and 5 eV, a small sphere of it in water absorbs with its most prominent peak at 2.76 eV, where its cross-section for each volume is 40 μm² per μm³ and ε is −0.72 + 4.6i for the polarisation that absorbs most. The sphere's plasmon needs ε₁ near −3.5 and a small ε₂.", "From 1.17 eV to 2.33 eV, ε₁ is negative for one polarisation and positive for another, and that is the widest of several such stretches. But to count as hyperbolic it has to be larger in size than ε₂ in both, and no such range is 0.05 eV wide. Within that stretch it comes nearest at 1.67 eV, where ε is −8.1 + 16i nearly perpendicular to the ab plane and 6.9 + 14i at 4° from a."]}, "run_times": {"this_property": ["r²SCAN single point with independent-particle optics (9 atoms, 525 k-points, 63 empty bands): 24 min on 4 vCPUs (AMD EPYC)."]}}